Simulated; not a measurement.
{"formula": "BaSr3Ag2", "space_group": "C2/m", "property": "Bader charges", "method": {"name": "r²SCAN, with Bader's analysis of the density", "program": "our DFT code", "known_error": "In our tests on over 100 crystals, our DFT code's and VASP's mean charges of an element differed by 0.01 e in the median, and by about 0.3 e at most, in perchlorates, where our DFT code's match a calculation with all the electrons."}, "notes": ["Sites are numbered by element in the order of the structure's list, and are given only where an element's atoms differ by 0.05 e or more.", "A Bader charge is not an oxidation state: in a salt it's usually smaller, and in an alloy it also counts how the atoms share the space.", "Our own script averages the atoms' charges, and gives any maximum of the density on a bond between two like atoms of a non-metal or metalloid to those atoms.", "Electrons between the atoms, as in an electride, count as an atom's unless the density has a maximum there."], "structure": {"cell": {"a": 18.942, "b": 4.75, "c": 13.455, "beta": 122.9}, "sites": [["Ba", "4i", 0.1536, 0, 0.2435], ["Sr", "4i", 0.1566, 0, 0.7498], ["Sr", "4i", 0.4119, 0, 0.0622], ["Sr", "4i", 0.4133, 0, 0.5549], ["Ag", "4i", 0.2316, 0, 0.5461], ["Ag", "4i", 0.2324, 0, 0.0456]], "relaxed_in": "r²SCAN", "starting_structure": "a calculated one from the Alexandria database"}, "values": {"mean_charges_e": {"Ba": 0.89, "Sr": 0.68, "Ag": -1.46}, "charges_of_unlike_sites_e": {"Sr1": 1.02, "Sr2": 0.47, "Sr3": 0.54, "Ag1": -1.39, "Ag2": -1.53}, "mean_basin_volumes_Å3": {"Ba": 40.2, "Sr": 42.0, "Ag": 43.9}}, "ground_state": {"method": "r²SCAN", "program": "our DFT code", "energy_above_hull_meV_per_atom": 13, "magnetic_order": "none"}, "run_times": {"this_property": ["Our DFT code, r²SCAN single point with Bader charges (12 atoms, 225 k-points): 28 s on 16 vCPUs (AMD EPYC)."]}}